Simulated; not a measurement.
{"material": "amorphous Nb₀.₉In₀.₁O₂.₄ on 4H-SiC", "family": "amorphous insulators on GaN and silicon carbide", "design": {"channel": "4H-SiC", "host": "Nb", "guest": "In", "share": 0.1, "nitrogen": 0}, "what": "one cell of amorphous Nb₀.₉In₀.₁O₂.₄", "formula": "In3Nb27O72", "method": "Quenched from the melt with the learned potential PET-MAD, which also gave the vibrations, and relaxed with its cell in r²SCAN (our DFT code). The gap with vibrations is from one snapshot, so its difference from the gap at rest is noisy. A gap is at Γ. It passes over one filled level for every 20 anions, and up to as many empty ones that are spread over fewer than ten atoms. Our DFT code is version 0.2.0, and VASP is version 6.6.1, in our patched build r10. PET-MAD gives forces in two ways, as the gradient of its energy and by a quicker direct prediction, which needn't agree with it. This cell was quenched with the gradient, and the glasses in the method's own check against measurements with the direct forces. The optical permittivity is from r²SCAN in VASP.", "check_against_measurements": {"summary": "Barriers for holes were compared with 18 photoemission values from three groups, mostly of simple oxides on GaN. A change of insulator within one group's values was 0.63 eV off, against 1.03 eV for predicting no change, but among the metal oxides alone it was hardly better than predicting no change. Barriers for electrons failed the same check (1.6 eV off, no better than no change), and oxynitrides, the interface's own dipole and the other properties are unchecked.", "properties": {"barrier for holes": {"bar": "missed, with an error in a change of 0.63 eV, where 0.5 was allowed and predicting no change gives 1.03", "least_change_taken_as_resolved": "0.65 eV"}}, "failed": {"barrier for electrons": "an error in a change of 1.63 eV, against a bar of 0.50 and 1.60 for predicting no change"}}, "known_limit": "Against 12 measured cases on GaN and SiC, ten of this method's conduction edges were within about 0.8 eV, as often high as low. MgO's was about 3 eV too low, and that of an oxide of Al and Ti 1.5 eV too high. So a change in the barrier for electrons between insulators was no better than predicting none.", "caveats": ["By our own rule, a cell is partly crystallised if its cations' strongest Bragg peak is over half a perfect crystal's. Glassy ones have 0.15 to 0.4 of it, and some lie between.", "The hybrid's gaps of these glasses can miss those of real films by about 2 eV either way. Silica's is 9.9 eV against a measured 8.9 (Afanas'ev and Stesmans, 2000), and MgO's barriers on GaN are 2.3 eV for holes and 0.1 for electrons, against a measured 1.2 and 2.8 (Supardan and colleagues, 2019)."], "quench_ps": 14.1, "partly_crystallised": false, "density_g_cm3": 4.097, "optical_permittivity_zz": 4.099, "gap_ev": {"r2scan": 3.484, "hse06": 4.499, "dielectric_dependent_pbe0": 5.206, "dielectric_dependent_pbe0_with_vibrations": 4.889}, "cations": {"In": {"anions_around": 5.0, "median_bond_angstrom": 2.089}, "Nb": {"anions_around": 5.185, "median_bond_angstrom": 1.945}}, "largest_force_left_ev_angstrom": 0.061, "structure_from_learned_potential": {"lattice_angstrom": [[11.788, 0.0, 0.0], [0.0, 11.788, 0.0], [0.0, 0.0, 11.788]], "sites_fractional": [["O", 0.1994, 0.7075, 0.6829], ["O", 0.8674, 0.5385, 0.9526], ["O", 0.7678, 0.8267, 0.272], ["O", 0.8791, 0.1656, 0.6447], ["Nb", 0.0488, 0.1559, 0.6584], ["O", 0.7926, 0.403, 0.5834], ["O", 0.3401, 0.5911, 0.1055], ["O", 0.8224, 0.8442, 0.6271], ["O", 0.7649, 0.6022, 0.3577], ["Nb", 0.939, 0.8451, 0.7825], ["In", 0.4819, 0.5995, 0.79], ["Nb", 0.9201, 0.8709, 0.2316], ["O", 0.3614, 0.4988, 0.696], ["O", 0.5259, 0.8882, 0.8863], ["Nb", 0.7759, 0.2864, 0.6818], ["O", 0.2478, 0.3095, 0.8147], ["O", 0.5366, 0.5844, 0.2884], ["Nb", 0.5545, 0.3641, 0.984], ["O", 0.778, 0.016, 0.4696], ["O", 0.3698, 0.6967, 0.8831], ["O", 0.5396, 0.8144, 0.2546], ["O", 0.4948, 0.07, 0.7805], ["O", 0.5567, 0.7412, 0.6999], ["O", 0.7124, 0.3756, 0.9951], ["Nb", 0.2659, 0.6799, 0.9959], ["O", 0.1433, 0.606, 0.9273], ["Nb", 0.078, 0.125, 0.3217], ["Nb", 0.7602, 0.6555, 0.9666], ["O", 0.6338, 0.293, 0.7598], ["O", 0.0669, 0.5041, 0.2923], ["O", 0.1078, 0.2854, 0.606], ["O", 0.3382, 0.9259, 0.2116], ["O", 0.9465, 0.8521, 0.4101], ["O", 0.6406, 0.6165, 0.8817], ["Nb", 0.6616, 0.7094, 0.2751], ["Nb", 0.4091, 0.5158, 0.2337], ["O", 0.2132, 0.8143, 0.0462], ["In", 0.2212, 0.9817, 0.0822], ["Nb", 0.2987, 0.0871, 0.5293], ["Nb", 0.6855, 0.7571, 0.5942], ["O", 0.2895, 0.5811, 0.3237], ["O", 0.7495, 0.6158, 0.5904], ["Nb", 0.2768, 0.7891, 0.557], ["O", 0.0044, 0.947, 0.6605], ["O", 0.8714, 0.2054, 0.0037], ["Nb", 0.4822, 0.9654, 0.2328], ["Nb", 0.298, 0.2389, 0.2154], ["Nb", 0.8322, 0.0553, 0.9802], ["Nb", 0.6255, 0.0518, 0.5052], ["O", 0.3464, 0.2691, 0.6103], ["O", 0.0704, 0.8107, 0.8454], ["O", 0.8574, 0.9652, 0.1083], ["O", 0.2379, 0.1607, 0.4053], ["O", 0.4171, 0.1419, 0.2187], ["O", 0.6521, 0.1947, 0.5656], ["O", 0.0241, 0.0739, 0.4764], ["O", 0.821, 0.7831, 0.8955], ["O", 0.507, 0.2127, 0.9702], ["O", 0.0554, 0.1867, 0.8067], ["O", 0.5602, 0.9942, 0.1003], ["O", 0.1361, 0.1019, 0.9844], ["O", 0.1942, 0.107, 0.2024], ["Nb", 0.878, 0.3713, 0.9702], ["Nb", 0.0944, 0.635, 0.772], ["O", 0.8811, 0.3967, 0.384], ["Nb", 0.1588, 0.2479, 0.9352], ["O", 0.9495, 0.6796, 0.7303], ["O", 0.2885, 0.9366, 0.4784], ["O", 0.3613, 0.0274, 0.9823], ["O", 0.9044, 0.3962, 0.1358], ["O", 0.9047, 0.9899, 0.8567], ["O", 0.4852, 0.446, 0.8751], ["O", 0.1176, 0.4867, 0.7266], ["O", 0.199, 0.0778, 0.6482], ["O", 0.6428, 0.7676, 0.4501], ["O", 0.687, 0.062, 0.9343], ["O", 0.1637, 0.7232, 0.4566], ["O", 0.2083, 0.4696, 0.5166], ["O", 0.3639, 0.3705, 0.2887], ["O", 0.9805, 0.7559, 0.1661], ["Nb", 0.9171, 0.9513, 0.5209], ["Nb", 0.2504, 0.3956, 0.6685], ["O", 0.3523, 0.8785, 0.6922], ["O", 0.9447, 0.1996, 0.2852], ["O", 0.0396, 0.9833, 0.2564], ["O", 0.3942, 0.7111, 0.5235], ["Nb", 0.8417, 0.5279, 0.4756], ["O", 0.4584, 0.0826, 0.5604], ["Nb", 0.155, 0.5693, 0.4115], ["Nb", 0.9816, 0.3662, 0.2665], ["O", 0.6163, 0.9338, 0.6202], ["In", 0.4969, 0.2223, 0.6823], ["O", 0.856, 0.3407, 0.8091], ["O", 0.9844, 0.5785, 0.489], ["O", 0.2678, 0.2805, 0.0644], ["O", 0.7021, 0.6703, 0.1185], ["Nb", 0.4959, 0.9075, 0.7361], ["O", 0.131, 0.2899, 0.2751], ["O", 0.5599, 0.0317, 0.365], ["O", 0.4977, 0.4236, 0.1162], ["Nb", 0.5082, 0.05, 0.9534], ["O", 0.0439, 0.3523, 0.9665]]}, "structure_after_r2scan": {"lattice_angstrom": [[11.673, -0.0, -0.022], [-0.0, 11.546, 0.082], [-0.022, 0.082, 12.044]], "sites_fractional": [["O", 0.1943, 0.6998, 0.6749], ["O", 0.865, 0.544, 0.959], ["O", 0.7692, 0.842, 0.2698], ["O", 0.8729, 0.1617, 0.6506], ["Nb", 0.044, 0.147, 0.6619], ["O", 0.7975, 0.3986, 0.5786], ["O", 0.3314, 0.5933, 0.1021], ["O", 0.8231, 0.841, 0.63], ["O", 0.7659, 0.6134, 0.3597], ["Nb", 0.9352, 0.8427, 0.7779], ["In", 0.4778, 0.6007, 0.79], ["Nb", 0.9291, 0.8667, 0.239], ["O", 0.3629, 0.4929, 0.6893], ["O", 0.5298, 0.8903, 0.8768], ["Nb", 0.7785, 0.2908, 0.6875], ["O", 0.2575, 0.2997, 0.8038], ["O", 0.5395, 0.5906, 0.2791], ["Nb", 0.5548, 0.3646, 0.9814], ["O", 0.7703, 0.0193, 0.4704], ["O", 0.3639, 0.6964, 0.8827], ["O", 0.539, 0.8255, 0.2684], ["O", 0.4905, 0.0811, 0.7938], ["O", 0.555, 0.7391, 0.6991], ["O", 0.7147, 0.3734, 0.9899], ["Nb", 0.2567, 0.6795, 0.9901], ["O", 0.1392, 0.5979, 0.919], ["Nb", 0.0842, 0.1234, 0.3267], ["Nb", 0.7541, 0.6612, 0.9724], ["O", 0.6365, 0.2969, 0.7629], ["O", 0.0656, 0.5097, 0.2913], ["O", 0.1088, 0.2739, 0.6004], ["O", 0.3318, 0.9257, 0.2168], ["O", 0.9411, 0.8481, 0.4152], ["O", 0.6314, 0.6156, 0.8952], ["Nb", 0.6633, 0.7199, 0.2775], ["Nb", 0.4112, 0.5215, 0.2246], ["O", 0.2003, 0.8141, 0.0417], ["In", 0.2206, 0.9818, 0.0848], ["Nb", 0.2987, 0.0895, 0.5378], ["Nb", 0.6813, 0.7551, 0.5951], ["O", 0.2927, 0.5859, 0.3194], ["O", 0.7482, 0.6125, 0.5863], ["Nb", 0.28, 0.7867, 0.5567], ["O", 0.0006, 0.9513, 0.6594], ["O", 0.8771, 0.2045, 0.9965], ["Nb", 0.4737, 0.9763, 0.2415], ["Nb", 0.2926, 0.2483, 0.203], ["Nb", 0.8451, 0.0485, 0.9811], ["Nb", 0.6182, 0.0561, 0.5108], ["O", 0.3484, 0.2603, 0.6], ["O", 0.0714, 0.8047, 0.8343], ["O", 0.8889, 0.9604, 0.1056], ["O", 0.2357, 0.153, 0.4088], ["O", 0.4116, 0.147, 0.213], ["O", 0.6401, 0.2001, 0.5706], ["O", 0.0181, 0.0715, 0.4768], ["O", 0.8174, 0.7849, 0.8922], ["O", 0.5148, 0.2086, 0.9783], ["O", 0.0562, 0.1872, 0.8033], ["O", 0.5576, 0.9965, 0.1124], ["O", 0.1412, 0.1049, 0.9795], ["O", 0.1874, 0.1149, 0.1951], ["Nb", 0.8813, 0.3743, 0.9674], ["Nb", 0.0909, 0.6286, 0.7668], ["O", 0.8742, 0.4007, 0.373], ["Nb", 0.1647, 0.251, 0.9249], ["O", 0.9429, 0.6722, 0.7305], ["O", 0.2983, 0.9365, 0.4822], ["O", 0.3659, 0.0162, 0.989], ["O", 0.9141, 0.393, 0.1299], ["O", 0.9112, 0.9893, 0.8542], ["O", 0.4802, 0.4386, 0.8688], ["O", 0.1173, 0.4758, 0.7215], ["O", 0.1973, 0.065, 0.649], ["O", 0.6427, 0.774, 0.4528], ["O", 0.6948, 0.0438, 0.9493], ["O", 0.1644, 0.7269, 0.4534], ["O", 0.2101, 0.4676, 0.511], ["O", 0.3656, 0.3749, 0.2797], ["O", 0.984, 0.7406, 0.1886], ["Nb", 0.9102, 0.9504, 0.5205], ["Nb", 0.2475, 0.3935, 0.6583], ["O", 0.3522, 0.8695, 0.6938], ["O", 0.9495, 0.1989, 0.2886], ["O", 0.0551, 0.974, 0.2718], ["O", 0.3958, 0.7032, 0.5247], ["Nb", 0.8421, 0.5276, 0.4727], ["O", 0.4571, 0.0605, 0.5903], ["Nb", 0.1601, 0.5732, 0.4057], ["Nb", 0.9823, 0.3695, 0.2643], ["O", 0.6242, 0.935, 0.6271], ["In", 0.4928, 0.2296, 0.6929], ["O", 0.8606, 0.3514, 0.8068], ["O", 0.9859, 0.5758, 0.4881], ["O", 0.2691, 0.2918, 0.055], ["O", 0.703, 0.684, 0.1215], ["Nb", 0.4925, 0.9229, 0.7299], ["O", 0.1367, 0.2953, 0.279], ["O", 0.5365, 0.0467, 0.3799], ["O", 0.5002, 0.431, 0.1089], ["Nb", 0.5144, 0.0402, 0.9605], ["O", 0.0483, 0.3573, 0.9539]]}, "run_times": ["r²SCAN and HSE06 on the channel's crystal in our DFT code (8 atoms): 8 s on 16 vCPUs (Intel Xeon).", "melt and quench of the insulator on the channel with PET-MAD, 10 runs (275 atoms): 1,117 to 1,747 s each on 16 vCPUs (AMD EPYC, Intel Xeon).", "r²SCAN relaxation of the stack in our DFT code, 10 runs (371 atoms): 229 to 821 s each on 16 vCPUs (AMD EPYC, Intel Xeon).", "melt, quench and vibrations of the glass with PET-MAD, on its energy's gradient, 6 runs (102 atoms): 1,635 to 1,977 s each on 4 vCPUs (Intel Xeon).", "r²SCAN relaxation of the glass in our DFT code, 6 runs (102 atoms): 165 to 1,080 s each on 16 vCPUs (AMD EPYC, Intel Xeon).", "levels of the glass in our DFT code, once with HSE06 and twice with dielectric-dependent PBE0, 6 runs (102 atoms): 280 to 398 s each on 16 vCPUs (AMD EPYC)."]}